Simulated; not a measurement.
{"formula": "MgCdCo2F8", "space_group": "Cmmm", "property": "band gap", "method": {"name": "HSE06, without phonons or spin–orbit coupling", "program": "dft", "known_error": "In our tests on 44 magnetic insulators of 3d metals, HSE06 missed the measured gap, mostly an edge of absorption, by 0.7 eV on average, and was usually too wide."}, "notes": ["Whether the gap is direct is judged in the zone of the magnetic cell, which is twice as large as the crystal's primitive cell and folds its bands.", "Excitations within a partly filled d shell can absorb light far below this gap.", "The remaining notes are on the crystal's structure and ground state.", "r²SCAN+U can choose the wrong magnetic order, or give one to a crystal that really has none."], "values": {"band_gap_eV": 4.5, "gap_type": "indirect", "least_direct_gap_eV": 4.54, "sizes_of_the_largest_moments_within_atomic_spheres_μB": {"Co": 2.65}}, "structure": {"cell": {"a": 6.711, "b": 6.788, "c": 6.491}, "sites": [["Mg", "2a", 0, 0, 0], ["Cd", "2d", 0, 0, 0.5], ["Co", "4l", 0, 0.5, 0.2405], ["F", "4i", 0, 0.2992, 0], ["F", "4j", 0, 0.3203, 0.5], ["F", "8o", 0.2002, 0, 0.2261]], "relaxed_in": "r²SCAN+U (U = 2.3 eV on Co)", "starting_structure": "a calculated one from the Alexandria database"}, "ground_state": {"method": "r²SCAN+U", "program": "dft", "energy_above_hull_meV_per_atom": 26, "band_gap_eV": 3.61, "magnetic_order": "antiferromagnetic"}, "run_times": {"this_property": ["HSE06 single point with band energies (24 atoms, 16 k-points, bands at 1 k-point, spin-polarised): 62 s on 16 vCPUs (Intel Xeon)."]}}